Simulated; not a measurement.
{"formula": "Ti2FeCo", "space_group": "Fm-3m", "property": "orbital make-up of the electronic states", "method": {"name": "r²SCAN, with Löwdin's projections of the states", "program": "our DFT code", "known_error": "In our tests on 61 crystals, our DFT code and VASP agreed within 0.05 eV on a centre and 1 point on a share nine times in ten, but another choice of orbitals often changes a share by 10 to 60% of itself, and typically moves a centre by 0.1 eV, or by 0.3 for an early metal's d and 0.7 for a metal's p."}, "notes": ["Our DFT code projects the states on free atoms' orbitals, made orthogonal by Löwdin's method, and our own script averages over energy, so counts and shares are approximate.", "A shell's centre is the mean energy of the middle 80% of its filled states, over all its element's atoms, and its marks are the means around their 10% and 90% points. Its count includes its share of the bonds, so a formally empty shell has one too.", "Energies are from the Fermi level, and states are counted down to −12 eV, or −17 for Ti 3d. A shell may have gaps between its marks, so its centre is a mean and needn't be a level. Weight in a distant band can pull a mark far out, and the centre too.", "Densities of states are of both spins, and are converged to about 5%, except beside narrow peaks and in dips. Those at the Fermi level are averaged over about 0.1 eV, so beside a steep edge they take in its tail.", "The rest of the states lies in shells that aren't named, such as most elements' outer s, or in no orbital, as between the atoms. Most metals' empty p shells aren't projected on, so their neighbours' counts and shares take in part of that weight.", "The remaining notes are on the crystal's structure and ground state.", "r²SCAN can give a metal moments that are too large, or that the real one lacks, and can choose the wrong order."], "structure": {"cell": {"a": 5.962}, "sites": [["Ti", "8c", 0.25, 0.25, 0.25], ["Fe", "4a", 0, 0, 0], ["Co", "4b", 0.5, 0.5, 0.5]], "relaxed_in": "r²SCAN", "starting_structure": "a calculated one from the Materials Project"}, "values": {"filled_shells": {"Ti 3d": {"electrons_per_atom": 2.9, "centre_eV": -2.24, "lower_mark_eV": -3.9, "upper_mark_eV": -0.8}, "Fe 3d": {"electrons_per_atom": 6.9, "centre_eV": -1.93, "lower_mark_eV": -3.4, "upper_mark_eV": -0.8}, "Co 3d": {"electrons_per_atom": 7.8, "centre_eV": -2.54, "lower_mark_eV": -3.8, "upper_mark_eV": -1.2}}, "states_at_the_fermi_level_per_eV_per_atom": 0.44, "mean_states_per_eV_per_atom_in_ranges_from_the_fermi_level": {"−1.5 to 0 eV": 0.97, "−0.3 to 0 eV": 0.41, "0 to 0.3 eV": 0.48, "0 to 1.5 eV": 1.09}, "shares_at_the_fermi_level_percent": {"Ti 3d": 47, "Fe 3d": 17, "Co 3d": 10, "the rest": 26}, "states_at_the_fermi_level_per_eV_per_atom_of_its_element": {"Ti 3d": 0.41, "Fe 3d": 0.3, "Co 3d": 0.18}}, "ground_state": {"method": "r²SCAN", "program": "our DFT code", "energy_above_hull_meV_per_atom": 0, "magnetic_order": "ferrimagnetic"}, "notes_on_the_results": {"notes": ["Within 1.5 eV of the Fermi level the density of states, per eV and atom and averaged over about 0.1 eV, is highest (2.24) at +1.45 eV. Within 1.5 eV of the Fermi level it is lowest (0.40) at −0.15 eV."]}, "run_times": {"this_property": ["Our DFT code, r²SCAN single point with density of states (4 atoms, 10×10×10 k-mesh, 19×19×19 k-mesh for the density of states, spin-polarised): 29 s on 4 vCPUs (AMD EPYC)."]}}